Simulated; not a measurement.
{"formula": "NaSi3BO8", "space_group": "P-1", "property": "Seebeck coefficient against doping and temperature", "of": {"carriers": "electrons"}, "method": {"name": "Boltzmann equation at a constant relaxation time, on r²SCAN's bands with spin–orbit coupling", "program": "The DFT code and BoltzTraP2 26.3.1", "known_error": "In our only tests with gaps over 1 eV in r²SCAN, on three oxides and TiCoSb, whose gaps reach 2.2 eV, it fell short of all 14 measured coefficients, typically by a third."}, "notes": ["BoltzTraP2 interpolated the bands from 209 k-points that symmetry leaves distinct, and misses further points near the edges by about 1 meV.", "Each mass is that of one parabolic band with as many electrons and the same conductivity or Seebeck coefficient.", "The values without an axis are for grains of all orientations side by side. In so low a symmetry the axes are the conductivity's principal ones, which are found anew at each doping and temperature.", "While one sign of carrier conducts, the coefficient depends on how the relaxation time changes with energy, and not on its length. The second set of values has scattering in proportion to the density of states, which in doped crystals missed measurements by more, nearly always falling short, and sometimes had the wrong sign.", "The highest power factor is sought among the dopings of 10¹⁷ to 10²¹ per cm³ that give the coefficient the carriers' own sign, and leave the Fermi level within 0.5 eV of the gap.", "Doping only moves the Fermi level in the static crystal's bands, which is crude at 10²¹ per cm³. Phonon drag and polarons are left out, and whether the crystal can be so doped or so heated isn't calculated.", "The remaining notes are on the crystal's structure and ground state.", "The gap in r²SCAN is typically 20 to 30% too narrow, by our tests."], "caution": "Some of these results are doubtful; see the notes after them.", "values": {"net_doping_per_cm3": [1e+18, 1e+19, 1e+20, 1e+21], "seebeck_coefficient_microvolt_per_K": {"300 K": [-407, -216, -70, null], "600 K": [-497, -301, -126, null], "900 K": [-550, -353, -168, null]}, "seebeck_coefficient_with_scattering_by_density_of_states_microvolt_per_K": {"300 K": [-358, -173, -46, null], "600 K": [-449, -255, -90, null], "900 K": [-501, -305, -126, null]}, "seebeck_coefficient_by_axis_microvolt_per_K": {"best conducting": {"300 K": [-407, -216, -70, null], "600 K": [-497, -301, -126, null], "900 K": [-550, -353, -169, null]}, "second": {"300 K": [-407, -216, -70, null], "600 K": [-497, -301, -126, null], "900 K": [-550, -353, -168, null]}, "third": {"300 K": [-406, -216, -70, null], "600 K": [-496, -301, -126, null], "900 K": [-549, -352, -168, null]}}, "conductivity_over_relaxation_time_1e18_per_ohm_m_s": {"300 K": [0.055, 0.54, 5.3, null], "600 K": [0.053, 0.53, 5.2, null], "900 K": [0.052, 0.52, 5.1, null]}, "conductivity_over_relaxation_time_by_axis_1e18_per_ohm_m_s": {"best conducting": {"300 K": [0.056, 0.56, 5.5, null], "600 K": [0.055, 0.55, 5.4, null], "900 K": [0.054, 0.54, 5.3, null]}, "second": {"300 K": [0.054, 0.54, 5.2, null], "600 K": [0.053, 0.53, 5.2, null], "900 K": [0.052, 0.52, 5.1, null]}, "third": {"300 K": [0.053, 0.53, 5.1, null], "600 K": [0.052, 0.52, 5.1, null], "900 K": [0.051, 0.51, 5.0, null]}}, "fermi_level_above_the_conduction_band_bottom_eV": {"300 K": [-0.06, 0.01, 0.15, null], "600 K": [-0.17, -0.04, 0.13, null], "900 K": [-0.3, -0.12, 0.11, null]}, "conductivity_mass_in_electron_masses": {"300 K": [0.52, 0.52, 0.53, null], "600 K": [0.53, 0.53, 0.54, null], "900 K": [0.54, 0.54, 0.55, null]}, "seebeck_mass_in_electron_masses": {"300 K": [0.51, 0.51, 0.52, null], "600 K": [0.51, 0.51, 0.52, null], "900 K": [0.52, 0.52, 0.52, null]}, "highest_power_factor_over_relaxation_time_1e10_W_per_m_K2_s": {"300 K": 3.0, "600 K": 8.3, "900 K": 15}, "doping_at_that_power_factor_per_cm3": {"300 K": 3e+19, "600 K": 9e+19, "900 K": 2e+20}, "seebeck_coefficient_at_that_power_factor_microvolt_per_K": {"300 K": -130, "600 K": -136, "900 K": -136}, "gap_of_these_bands_eV": 6.0}, "structure": {"cell": {"a": 6.818, "b": 7.194, "c": 7.441, "alpha": 115.37, "beta": 100.68, "gamma": 107.03}, "sites": [["Na", "2i", 0.1322, 0.2629, 0.2483], ["Si", "2i", 0.2096, 0.8161, 0.1964], ["Si", "2i", 0.3192, 0.8028, 0.6009], ["Si", "2i", 0.3541, 0.5471, 0.8192], ["B", "2i", 0.2216, 0.173, 0.8523], ["O", "2i", 0.0035, 0.143, 0.8722], ["O", "2i", 0.2035, 0.7085, 0.3491], ["O", "2i", 0.2119, 0.9427, 0.7492], ["O", "2i", 0.2349, 0.6506, 0.982], ["O", "2i", 0.2721, 0.2801, 0.7303], ["O", "2i", 0.2748, 0.571, 0.6101], ["O", "2i", 0.3827, 0.3103, 0.0735], ["O", "2i", 0.4181, 0.0619, 0.3256]], "relaxed_in": "r²SCAN", "starting_structure": "a measured one from the Crystallography Open Database"}, "ground_state": {"method": "r²SCAN", "program": "dft", "energy_above_hull_meV_per_atom": 0, "magnetic_order": "none"}, "notes_on_the_results": {"notes": ["The bands have a gap of 6.00 eV, against a gap of 6.00 eV without spin–orbit coupling.", "Within 0.3 eV of their bottom, the conduction bands have minima at Γ (one valley).", "A null Seebeck coefficient at one doping is where the Fermi level would lie over 0.5 eV beyond the gap, which wasn't calculated."]}, "run_times": {"this_property": ["r²SCAN+SOC single point with band energies, 3 runs (26 atoms, 36 k-points): from 37 s (bands at 62 k-points) to 56 s (bands at 111 k-points) on 16 vCPUs (AMD EPYC), summing to 2.2 min.", "BoltzTraP2, band interpolation and Boltzmann transport (26 atoms, 10 bands, 209 irreducible k-points): 7 s on 4 vCPUs (AMD EPYC).", "BoltzTraP2, band interpolation and search for valleys (26 atoms, 10 bands, 209 irreducible k-points): 4 s on 4 vCPUs (AMD EPYC).", "Together these used 37 vCPU-minutes."]}}